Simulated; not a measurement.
{"formula": "LaMoBO6", "space_group": "P2_1", "property": "refractive index and optical absorption", "method": {"name": "r²SCAN by independent particles, moved to HSE06's gap, without excitons, local fields, phonons or spin–orbit coupling", "program": "dft", "known_error": "In our tests on 54 crystals with direct gaps over 1.2 eV, it missed the refractive index measured below the gap by 3% on average, while Abbe numbers were about a quarter too high, and absorption near the edge was often only half the measured."}, "notes": ["r²SCAN misplaces the f levels of La, so the transitions from or to them are unreliable.", "The onsets share the error of HSE06's gap. In our tests on 35 oxides of early transition metals to which it gave over 4 eV, HSE06's gap was always wider than the measured one, mostly an edge of absorption, by 1.0 eV on average.", "Coordinates of k are in the reciprocal axes of the conventional cell.", "The remaining notes are on the crystal's structure and ground state.", "In a wide-gap oxide of Ti, V, Nb, Ta, Mo or W, the gap in r²SCAN is typically 0 to 15% below the measured edge of absorption, by our tests."], "values": {"refractive_index_at_long_wavelengths": 2.0, "electronic_permittivity": 4.02, "refractive_index_at_589_nm": 2.05, "refractive_index_at_589_nm_by_polarisation": {"along b": 2.04, "at 17° from c": 2.05, "at 25° from a": 2.06}, "birefringence_at_long_wavelengths": 0.015, "birefringence_at_589_nm": 0.016, "abbe_number": 32, "onset_of_direct_absorption_at_1_per_μm_eV": 5.38, "onset_above_band_gap_eV": 0.27, "onset_of_direct_absorption_at_10_per_μm_eV": 5.55, "direct_absorption_at_589_nm_per_μm": 0, "efficiency_of_an_ideal_solar_cell_0.5_μm_thick_by_direct_absorption_percent": 0.0}, "structure": {"cell": {"a": 10.304, "b": 4.17, "c": 16.351, "beta": 98.59}, "sites": [["La", "2a", 0.0119, 0, 0.3132], ["La", "2a", 0.3222, 0.5372, 0.0199], ["La", "2a", 0.3451, 0.0624, 0.6469], ["Mo", "2a", 0.0252, 0.0883, 0.8802], ["Mo", "2a", 0.3079, 0.4696, 0.4541], ["Mo", "2a", 0.3597, 0.1133, 0.213], ["B", "2a", 0.0367, 0.9458, 0.539], ["B", "2a", 0.2958, 0.6166, 0.7942], ["B", "2a", 0.3691, 0.1163, 0.8722], ["O", "2a", 0.003, 0.6215, 0.5326], ["O", "2a", 0.0123, 1.0011, 0.77], ["O", "2a", 0.0314, 0.506, 0.8706], ["O", "2a", 0.1056, 0.0492, 0.6093], ["O", "2a", 0.114, 0.5036, 0.0735], ["O", "2a", 0.1559, 0.5548, 0.3898], ["O", "2a", 0.177, 0.999, 0.9442], ["O", "2a", 0.221, 0.0313, 0.2597], ["O", "2a", 0.2271, 0.5123, 0.724], ["O", "2a", 0.3016, 0.0518, 0.4641], ["O", "2a", 0.3209, 0.56, 0.564], ["O", "2a", 0.3288, 0.9409, 0.8008], ["O", "2a", 0.3357, 0.4407, 0.8657], ["O", "2a", 0.3471, 0.0254, 0.1029], ["O", "2a", 0.3667, 0.5315, 0.2035], ["O", "2a", 0.4381, 0.0162, 0.9428], ["O", "2a", 0.4465, 0.5501, 0.4071], ["O", "2a", 0.4886, 0.5257, 0.7226]], "relaxed_in": "r²SCAN", "starting_structure": "a measured one from the Crystallography Open Database"}, "ground_state": {"method": "r²SCAN", "program": "dft", "energy_above_hull_meV_per_atom": 1, "magnetic_order": "none"}, "notes_on_the_results": {"notes": ["Every transition is moved up by 1.11 eV, which makes the least direct gap 5.36 eV, as in HSE06. The band gap in HSE06 is 5.11 eV, and without phonons nothing is absorbed between the two.", "The transition across r²SCAN's least direct gap, at a point near k = (0.27, 0, −0.2), is weak: its Kane energy 2|p|²/m is 0.12 eV, as a mean over polarisations. The first transition at that point whose mean Kane energy is 1 eV or more lies 0.53 eV higher.", "The polarisations' onsets lie close together: their spread, from where one reaches 1 per μm to where all do, is 0.06 eV.", "Up to 12 eV, the mean ε₂, smoothed by 0.1 eV, has peaks of 6.9 at 5.9 eV and 5.0 at 9.2 eV."]}, "run_times": {"this_property": ["HSE06 single point with band energies (54 atoms, 15 k-points, bands at 11 k-points): 65 s on 32 vCPUs (AMD EPYC).", "r²SCAN single point with independent-particle optics (54 atoms, 30 k-points, 447 bands, k·p interpolation between the k-points): 2.0 min on 16 vCPUs (AMD EPYC).", "r²SCAN single point with independent-particle optics (54 atoms, 30 k-points, 1 k-point for the optics, 192 empty bands): 77 s on 16 vCPUs (AMD EPYC).", "Together these used 88 vCPU-minutes."]}}